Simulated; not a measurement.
{"formula": "SrIn2Se2S2", "space_group": "Cccm", "property": "Seebeck coefficient against doping and temperature", "of": {"carriers": "holes"}, "method": {"name": "Boltzmann equation at a constant relaxation time, on r²SCAN's bands with spin–orbit coupling and without rVV10", "program": "The DFT code and BoltzTraP2 26.3.1", "known_error": "In our only tests with gaps over 1 eV in r²SCAN, on three oxides and TiCoSb, whose gaps reach 2.2 eV, it fell short of all 14 measured coefficients, typically by a third. Our checks add no k-points between the lines that a note describes, so a value can occasionally be off by several times what they show, above all where many bands cross near an edge, as in a supercell."}, "notes": ["Each mass is that of one parabolic band with as many holes and the same conductivity or Seebeck coefficient.", "The values without an axis are for grains of all orientations side by side.", "While one sign of carrier conducts, the coefficient depends on how the relaxation time changes with energy, and not on its length. The second set of values has scattering in proportion to the density of states, which in doped crystals missed measurements by more, nearly always falling short, and sometimes had the wrong sign.", "The highest power factor is sought among the dopings of 10¹⁷ to 10²¹ per cm³ that give the coefficient the carriers' own sign, and leave the Fermi level within 0.5 eV of the gap.", "Doping only moves the Fermi level in the static crystal's bands, which is crude at 10²¹ per cm³. Phonon drag and polarons are left out, and whether the crystal can be so doped or so heated isn't calculated.", "The remaining notes are on the crystal's structure and ground state.", "The gap in r²SCAN+rVV10 is typically 20 to 30% too narrow, by our tests."], "values": {"net_doping_per_cm3": [1e+18, 1e+19, 1e+20, 1e+21], "seebeck_coefficient_microvolt_per_K": {"300 K": [589, 392, 204, 66], "600 K": [684, 486, 291, 117], "900 K": [734, 536, 339, 153]}, "seebeck_coefficient_with_scattering_by_density_of_states_microvolt_per_K": {"300 K": [530, 333, 150, 37], "600 K": [627, 429, 236, 74], "900 K": [680, 482, 286, 104]}, "seebeck_coefficient_by_axis_microvolt_per_K": {"a": {"300 K": [608, 410, 222, 76], "600 K": [702, 504, 308, 127], "900 K": [748, 550, 352, 162]}, "b": {"300 K": [636, 440, 253, 80], "600 K": [722, 523, 326, 135], "900 K": [762, 563, 365, 171]}, "c": {"300 K": [572, 375, 184, 53], "600 K": [661, 463, 268, 100], "900 K": [713, 514, 318, 136]}}, "conductivity_over_relaxation_time_1e18_per_ohm_m_s": {"300 K": [0.025, 0.25, 2.4, 18], "600 K": [0.02, 0.2, 2.0, 17], "900 K": [0.017, 0.17, 1.7, 15]}, "conductivity_over_relaxation_time_by_axis_1e18_per_ohm_m_s": {"a": {"300 K": [0.016, 0.16, 1.6, 15], "600 K": [0.015, 0.15, 1.5, 14], "900 K": [0.014, 0.14, 1.3, 13]}, "b": {"300 K": [0.011, 0.11, 1.2, 15], "600 K": [0.013, 0.13, 1.3, 14], "900 K": [0.013, 0.13, 1.3, 13]}, "c": {"300 K": [0.048, 0.47, 4.3, 25], "600 K": [0.033, 0.33, 3.1, 23], "900 K": [0.025, 0.25, 2.4, 19]}}, "fermi_level_below_the_valence_band_top_eV": {"300 K": [-0.11, -0.05, 0.02, 0.14], "600 K": [-0.29, -0.17, -0.04, 0.12], "900 K": [-0.49, -0.31, -0.12, 0.09]}, "conductivity_mass_in_electron_masses": {"300 K": [1.1, 1.1, 1.2, 1.5], "600 K": [1.4, 1.4, 1.4, 1.7], "900 K": [1.6, 1.6, 1.7, 1.9]}, "seebeck_mass_in_electron_masses": {"300 K": [2.1, 2.1, 2.1, 2.3], "600 K": [2.2, 2.2, 2.2, 2.2], "900 K": [2.2, 2.2, 2.2, 2.1]}, "highest_power_factor_over_relaxation_time_1e10_W_per_m_K2_s": {"300 K": 11, "600 K": 25, "900 K": 35}, "doping_at_that_power_factor_per_cm3": {"300 K": 2e+20, "600 K": 5e+20, "900 K": 8e+20}, "seebeck_coefficient_at_that_power_factor_microvolt_per_K": {"300 K": 145, "600 K": 159, "900 K": 171}, "gap_of_these_bands_eV": 2.45}, "structure": {"cell": {"a": 6.661, "b": 10.644, "c": 10.784}, "sites": [["Sr", "4a", 0, 0, 0.25], ["In", "8l", 0.0028, 0.2769, 0], ["Se", "8k", 0.25, 0.25, 0.318], ["S", "8l", 0.2146, 0.0763, 0]], "relaxed_in": "r²SCAN+rVV10", "starting_structure": "a calculated one, made by putting other elements into a structure from the Materials Project or the Crystallography Open Database and relaxing it with the learned potential PET-OMat"}, "ground_state": {"method": "r²SCAN+rVV10", "program": "dft", "energy_above_hull_meV_per_atom": 13, "magnetic_order": "none"}, "notes_on_the_results": {"notes": ["The bands have a gap of 2.45 eV, against a gap of 2.46 eV without spin–orbit coupling.", "Within 0.3 eV of their top, the valence bands have maxima at a point near k = (0, 0.36, 0) (2 valleys), at the zone-boundary point k = (0, 0, 0.5) (one valley, 0.07 eV lower), at Γ (one valley, 0.13 eV lower) and at Γ (one valley, 0.20 eV lower). Here k is in the reciprocal axes of the conventional cell. Valleys with a barrier of under 15 meV between them count as one. Where two bands cross, the interpolation can make the crossing look like a valley.", "The sums count the calculated bands' states within 1.2 eV of the band edges, with BoltzTraP2's limit on the Fermi function's argument (fd._FD_XMAX) set to 60. For the second set, our script finds the mean squared velocity at each energy in bins of 0.005 meV, on up to eight randomly shifted k-meshes.", "BoltzTraP2 interpolated the bands from 554 k-points that symmetry leaves distinct, and misses further points near the edges by about 1 meV. The crystal's lattice planes lie up to 10.8 Å apart, so each k-point near a band edge was put on a line of 12 across the zone, at right angles to those planes. As a check, the sums were repeated with lines of half as many, and with a Fourier series that is smoother from one line to the next, each time with other random shifts. That changes the given tables of Seebeck coefficients and conductivities by 1% or less, with a coefficient's size taken as at least 86 μV/K and at most 500."]}, "run_times": {"this_property": ["r²SCAN single point, 2 runs (14 atoms): 10 s (32 k-points) and 25 s (108 k-points) on 4 vCPUs (AMD EPYC).", "r²SCAN single point with band energies (14 atoms, 32 k-points, bands at 55 k-points): 10 s on 16 vCPUs (AMD EPYC).", "r²SCAN single point with band energies (14 atoms, 32 k-points, bands at 18 k-points): 17 s on 4 vCPUs (AMD EPYC).", "r²SCAN+SOC single point with band energies, 3 runs (14 atoms, 32 k-points): from 26 s (bands at 26 k-points) to 1.7 min (bands at 129 k-points) on 16 vCPUs (Intel Xeon), summing to 3.6 min.", "r²SCAN+SOC single point with band energies, 2 runs (14 atoms, 32 k-points): 60 s (bands at 155 k-points) and 2.0 min (bands at 154 k-points) on 16 vCPUs (Intel Xeon).", "BoltzTraP2, band interpolation and Boltzmann transport, 3 runs (14 atoms, 14 bands): from 17 s to 17 s (both of those: 554 irreducible k-points) on 4 vCPUs (AMD EPYC), summing to 51 s.", "BoltzTraP2, band interpolation and search for valleys (14 atoms, 14 bands, 251 irreducible k-points): 2 s on 4 vCPUs (Intel Xeon).", "Together these used 1.9 vCPU-hours."]}}